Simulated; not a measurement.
{"formula": "Sr5Ga6O14", "space_group": "P2_1/c", "property": "point defect", "of": {"defect": "F on O's site", "site": ["O", "4e", 0.1058, 0.7208, 0.9056]}, "method": {"name": "HSE06 supercell at one k-point, with the atoms held where r²SCAN left them after a search in PBEsol, and corrected for its size", "program": "VASP 6.6.1, with our DFT code for the band gap and the permittivities, and pydefect 0.10.1 for the correction", "known_error": "Twenty donors' levels were 0.13 eV from measured ones on average, but the eight deeper than 0.1 eV were 0.3 off and the worst 1.2."}, "notes": ["Only the nearest neighbours are listed, so longer bonds may be left out.", "The remaining notes are on the crystal's structure and ground state.", "The measured crystal that matches it was made under high pressure, and may be only metastable at normal pressure.", "The gap in r²SCAN is typically 20 to 30% too narrow, by our tests."], "caution": "Some of these results are doubtful; see the notes after them.", "values": {"host_band_gap_eV": 4.76, "stable_charges": null, "transition_levels": [{"charges": "+1/-1", "above_valence_band_eV": null, "below_conduction_band_eV": null}]}, "structure": {"cell": {"a": 8.156, "b": 8.191, "c": 10.894, "beta": 92.33}, "sites": [["Sr", "2a", 0, 0, 0], ["Sr", "4e", 0.1593, 0.09, 0.469], ["Sr", "4e", 0.4083, 0.7477, 0.0026], ["Ga", "4e", 0.1043, 0.7287, 0.7394], ["Ga", "4e", 0.2688, 0.0862, 0.753], ["Ga", "4e", 0.3867, 0.0598, 0.2122], ["O", "4e", 0.1015, 0.1816, 0.8377], ["O", "4e", 0.1058, 0.7208, 0.9056], ["O", "4e", 0.1633, 0.5774, 0.1618], ["O", "4e", 0.228, 0.5819, 0.6515], ["O", "4e", 0.3369, 0.2381, 0.6387], ["O", "4e", 0.4133, 0.0586, 0.3771], ["O", "4e", 0.4243, 0.0104, 0.8654]], "relaxed_in": "r²SCAN", "starting_structure": "a measured one from the Crystallography Open Database"}, "ground_state": {"method": "r²SCAN", "program": "our DFT code", "energy_above_hull_meV_per_atom": 4, "magnetic_order": "none"}, "notes_on_the_results": {"notes": ["Charges from +1 to −1 were calculated, in a supercell of 100 atoms whose images lie 11.6 Å apart. There, at one mean-value k-point, away from Γ, VASP relaxed ten defect structures with PBEsol, and then, with r²SCAN, the best at each charge that the defect held. A relaxation stops, often at its first step in the second functional, once it is predicted to gain under 4 meV more in the first or 8 meV in the second, and that gain is counted. One that runs out of steps may have up to 50 meV left. The size correction (after Kumagai and Oba) uses a static permittivity of 8.2 to 12.2 by axis. Of three sites it is on the one that is lowest at a charge of +1, by 0.23 and 0.48 eV in PBEsol. Its other charges were started only there, and on another site its levels may differ. Of the seven sites that O has, only three were calculated.", "VASP then ran HSE06 on three of the defect's structures and on the perfect cell, with the atoms held. Those are the states that were stable in r²SCAN or might become so, and the hybrid hasn't tested any other charge. The valence-band top is the perfect cell's highest level, moved by r²SCAN's step from its k-point to the true top, and the gap of 4.8 eV is HSE06's by our DFT code.", "As the Fermi level rises through the gap, the defect's charge seems to go from +1 to −1. (+1/−1) isn't settled: at a charge of 0, the study in r²SCAN, with self-interaction taken out, traps its electron, and the hybrid binds it less than that study does, and by under 0.6 eV if at all, on a structure from that study. Whatever that state's energy, the charges +1 and −1 cross 4.27 eV above the valence-band top and 0.49 eV below the conduction-band bottom, so the donor level is at least that deep. The charge of −1 may not be stable at all, since the state at a charge of 0 may lie lower.", "Counting from the valence-band top, the study from r²SCAN's energies, in the same gap, has (+1/0) at 3.68 eV; (0/−1) unsettled at 4.60 eV. That study's energy at a charge of 0 isn't plain r²SCAN's, whose self-interaction tends to spread a carrier. The trapped electron's energy is taken from its orbital, as calculated in the same structure without that carrier. Not all of that study's levels are settled.", "At a charge of +1, it has 1 Ga at 1.89 Å and 2 Sr at 2.74 to 2.87 Å, where O had 1 Ga at 1.81 Å and 3 Sr at 2.66 Å (of which 1 Sr is now 2.93 Å away). At a charge of −1, it has 3 Sr at 2.31 to 2.54 Å, 1 Ga at 2.64 Å and 2 O at 2.70 Å, where O had 1 Ga at 1.81 Å and 3 Sr at 2.66 Å (of which 1 Sr is now 3.14 Å away), and lies 0.9 Å off the site.", "With self-interaction taken out, the study in r²SCAN traps an electron 1.08 eV from the conduction-band bottom, at a charge of 0. Methods can differ by half an eV or more on such a carrier, even on one structure.", "These further numbers aren't settled. A state at a charge of 0 isn't counted, since a carrier is bound less than in r²SCAN with its self-interaction taken out. If it is counted, then by HSE06's own states, at +1, 0 and −1, the metastable (+1/0) lies 0.30 eV below the conduction-band bottom.", "HSE06 often makes so wide a gap too narrow, by a few tenths of an eV or, in the widest, by over 2 eV, so levels may lie further from one edge or both than is given, and one just inside the true gap may be missed."]}, "run_times": {"this_property": ["Our DFT code, r²SCAN single point (50 atoms, 18 k-points): 12 s on 16 vCPUs (AMD EPYC).", "Our DFT code, HSE06 single point with band energies (50 atoms, 8 k-points, bands at 1 k-point): 2.8 min on 32 vCPUs (AMD EPYC).", "Our DFT code, r²SCAN single point with band energies (50 atoms, 36 k-points, bands at 4 k-points): 19 s on 16 vCPUs (AMD EPYC).", "Our DFT code, r²SCAN DFPT Γ-point phonons, permittivity and Born charges with their ground state (50 atoms, 18 k-points, further k-points of its own for the field's response): 5.1 min on 16 vCPUs (AMD EPYC).", "pydefect, finite-size charge corrections, 14 runs: 2 to 4 s each on 4 vCPUs, summing to 31 s.", "Its runs, timed or not, include those on the perfect crystal, and the semilocal search for the defect's structures."]}}